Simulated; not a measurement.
{"formula": "InMo3Se3", "space_group": "P6_3/m", "property": "phonon spectrum", "method": {"name": "harmonic phonons by finite displacements in r²SCAN", "program": "The DFT code for the forces and phonopy 4.13 for the interpolation, with our own scripts for the force constants and sums", "known_error": "In our tests on crystals that r²SCAN makes metals without moments, the entropy at 298 K was typically 2% from the measured one and at worst 13% too low (13 crystals), the highest optical frequency at Γ, without any longitudinal shift, typically 4% and at worst 14% (14), and the zone's boundary wasn't tested."}, "notes": ["The force constants are from frozen waves at 6 distinct wavevectors, on a superlattice that is at least 17 Å across. The softest waves were calculated again with more k-points.", "The electrons are smeared by 0.15 eV, which weakens any anomaly that comes from the Fermi surface.", "The sums over the modes are given whether or not the crystal survives to each temperature, and leave out anharmonicity, thermal expansion and the electrons' part.", "The k-points can move a metal's low modes far: in our tests a denser mesh raised one by half in one metal, and made a large imaginary one real in another.", "An instability that the Fermi surface causes between the calculated wavevectors could be missed, as could a weak one to a uniform strain.", "The Debye temperature is that of a Debye spectrum with the same mean frequency, and can lie far from the usual one, which rests on the sound waves.", "The dispersion's lines are in the reciprocal axes of the conventional cell, and run from Γ up to the wave that doubles the primitive cell. A point with * is interpolated, which is least sure for the lowest branches, and can make a real mode imaginary."], "caution": "Some of these results are doubtful; see the notes after them.", "structure": {"cell": {"a": 9.049, "c": 4.494}, "sites": [["In", "2c", "1/3", "2/3", 0.25], ["Mo", "6h", 0.0324, 0.182, 0.25], ["Se", "6h", 0.3642, 0.2972, 0.25]], "relaxed_in": "r²SCAN", "starting_structure": "a calculated one from the Materials Project"}, "values": {"has_imaginary_modes": false, "highest_frequency_cm-1": 307, "optical_frequencies_at_gamma_cm-1": [24, 27, 38, 38, 39, 40, 40, 62, 111, 111, 115, 121, 121, 128, 128, 130, 130, 149, 163, 163, 166, 185, 198, 201, 201, 203, 213, 213, 214, 214, 257, 257, 260, 260, 278, 284, 289, 295, 295], "frequencies_at_zone_boundary_cm-1": {"M": [19, 23, 24, 27, 29, 33, 34, 37, 46, 56, 88, 107, 109, 112, 119, 121, 128, 130, 131, 132, 151, 161, 165, 166, 185, 193, 201, 201, 206, 213, 214, 214, 214, 258, 258, 260, 264, 278, 284, 289, 295, 296], "L": [28, 28, 30, 30, 45, 45, 84, 84, 86, 86, 91, 91, 133, 133, 136, 136, 139, 139, 155, 155, 157, 157, 180, 180, 192, 192, 192, 192, 201, 201, 202, 202, 222, 222, 253, 253, 293, 293, 300, 300, 301, 301], "A": [29, 29, 29, 29, 45, 45, 87, 87, 87, 87, 91, 91, 133, 133, 133, 133, 141, 141, 156, 156, 156, 156, 179, 179, 192, 192, 192, 192, 202, 202, 202, 202, 221, 221, 253, 253, 293, 293, 300, 300, 300, 300]}, "dispersion_cm-1": {"(ζ, 0, 0)": {"ζ = 0": [0, 0, 0, 24, 27, 38, 38, 39, 40, 40, 62, 111, 111, 115, 121, 121, 128, 128, 130, 130, 149, 163, 163, 166, 185, 198, 201, 201, 203, 213, 213, 214, 214, 257, 257, 260, 260, 278, 284, 289, 296, 296], "ζ = 1/4*": [13, 16, 24, 25, 27, 32, 34, 37, 45, 50, 77, 109, 110, 113, 120, 121, 128, 129, 131, 131, 150, 162, 164, 166, 185, 195, 201, 201, 204, 213, 213, 214, 214, 257, 258, 260, 262, 278, 284, 289, 295, 296], "ζ = 1/2": [19, 23, 24, 27, 29, 33, 34, 37, 46, 56, 88, 107, 109, 112, 119, 121, 128, 130, 131, 132, 151, 161, 165, 166, 185, 193, 201, 201, 206, 213, 214, 214, 214, 258, 258, 260, 264, 278, 284, 289, 295, 296]}, "(ζ, ζ, 0)": {"ζ = 0": [0, 0, 0, 24, 27, 38, 38, 39, 40, 40, 62, 111, 111, 115, 121, 121, 128, 128, 130, 130, 149, 163, 163, 166, 185, 198, 201, 201, 203, 213, 213, 214, 214, 257, 257, 260, 260, 278, 284, 289, 296, 296], "ζ = 1/3*": [24, 24, 26, 27, 30, 30, 30, 44, 44, 55, 91, 108, 108, 112, 120, 120, 130, 130, 132, 132, 151, 162, 162, 167, 185, 192, 201, 204, 204, 213, 213, 214, 214, 258, 258, 262, 262, 278, 284, 289, 296, 296], "ζ = 1/2": [19, 23, 24, 27, 29, 33, 34, 37, 46, 56, 88, 107, 109, 112, 119, 121, 128, 130, 131, 132, 151, 161, 165, 166, 185, 193, 201, 201, 206, 213, 214, 214, 214, 258, 258, 260, 264, 278, 284, 289, 295, 296]}, "(0, 0, ζ)": {"ζ = 0": [0, 0, 0, 24, 27, 38, 38, 39, 40, 40, 62, 111, 111, 115, 121, 121, 128, 128, 130, 130, 149, 163, 163, 166, 185, 198, 201, 201, 203, 213, 213, 214, 214, 257, 257, 260, 260, 278, 284, 289, 296, 296], "ζ = 1/4": [30, 30, 35, 35, 36, 39, 46, 46, 62, 109, 109, 112, 112, 125, 125, 128, 128, 136, 136, 137, 166, 166, 177, 185, 197, 197, 202, 202, 204, 204, 208, 221, 231, 231, 234, 272, 285, 286, 286, 298, 303, 303], "ζ = 1/2": [29, 29, 29, 29, 45, 45, 87, 87, 87, 87, 91, 91, 133, 133, 133, 133, 141, 141, 156, 156, 156, 156, 179, 179, 192, 192, 192, 192, 202, 202, 202, 202, 221, 221, 253, 253, 293, 293, 300, 300, 300, 300]}}, "density_of_states": {"bin_width_cm-1": 20, "percent_of_modes": [0, 12, 6, 2, 3, 7, 14, 3, 7, 8, 14, 4, 3, 4, 8, 4]}, "mean_frequency_cm-1": 160, "mean_frequency_by_element_cm-1": {"In": 35, "Mo": 221, "Se": 141}, "debye_temperature_of_the_mean_frequency_K": 307, "widest_gap_cm-1": 0, "zero_point_energy_meV_per_atom": 29.7, "vibrational_free_energy_meV_per_atom": {"50 K": 28, "100 K": 23, "200 K": 0, "298 K": -34, "600 K": -180, "1000 K": -433}, "vibrational_entropy_J_per_K_mol_atoms": {"50 K": 6.5, "100 K": 14.9, "200 K": 28.3, "298 K": 37.4, "600 K": 54.3, "1000 K": 66.9}, "isochoric_heat_capacity_J_per_K_mol_atoms": {"50 K": 8.4, "100 K": 16.1, "200 K": 21.9, "298 K": 23.5, "600 K": 24.6, "1000 K": 24.8}, "isochoric_specific_heat_at_298_K_J_per_g_K": 0.257, "mean_on_site_force_constant_N_per_m": {"In": 9, "Mo": 302, "Se": 105}, "rms_displacement_along_one_axis_at_298_K_Å": {"In": 0.242, "Mo": 0.082, "Se": 0.105}, "rms_displacement_along_one_axis_at_0_K_Å": {"In": 0.067, "Mo": 0.033, "Se": 0.043}, "rms_displacement_by_axis_at_298_K_Å": {"In": {"c": 0.24, "perpendicular to c": 0.242}, "Mo": {"c": 0.063, "perpendicular to c": 0.09}, "Se": {"c": 0.091, "perpendicular to c": 0.112}}}, "ground_state": {"method": "r²SCAN", "program": "dft", "energy_above_hull_meV_per_atom": 0, "magnetic_order": "none"}, "notes_on_the_results": {"notes": ["The zone's boundary is listed only where a wave doubles the cell. The softest mode there has 46% of its kinetic energy on Mo, 36% on Se and 18% on In, and moves the atoms mostly perpendicular to c.", "The spectrum has no gap wider than 6 cm⁻¹.", "It's calculated as a metal, without LO–TO splitting, so if the real crystal has a gap, the top of each band of modes may be too low.", "The remaining notes are on the crystal's structure and ground state.", "The ground state's bands, in r²SCAN, touch or overlap only slightly, and that functional can close a real gap."]}, "run_times": {"this_property": ["r²SCAN single point, 70 runs: from 26 s (14 atoms, 432 k-points) to 11 min (56 atoms, 108 k-points) on 16 vCPUs, summing to 4.0 h.", "phonopy, phonon spectrum and thermal properties from given force constants (14 atoms): 2 s on 4 vCPUs (Intel Xeon).", "phonopy, phonon density of states from given force constants (14 atoms): 2 s on 4 vCPUs (Intel Xeon).", "phonopy, phonon dispersion from given force constants (14 atoms): 1 s on 4 vCPUs (Intel Xeon).", "Together these used 64 vCPU-hours."]}}